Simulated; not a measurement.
{"formula": "Li3Y3ZrSe8", "space_group": "R-3m", "property": "band gap", "method": {"name": "HSE06, without phonons or spin–orbit coupling, but for the values that name the coupling", "program": "dft", "known_error": "In our tests on 150 semiconductors to which it gave 1 to 4 eV, HSE06 missed the measured gap by 0.3 eV on average, and was up to about 1 eV too narrow in ionic ones."}, "notes": ["HSE06's band edges were sought on its k-mesh, at points where the ground state's bands lie at or near their edges, and where its own levels pointed to a narrower gap. So a place that symmetry doesn't fix is usually taken from those bands, and is only rough.", "The change that spin–orbit coupling makes to the gap is from HSE06 made self-consistent with it.", "In our tests on 16 gaps under 4 eV, HSE06 with the coupling was 0.2 eV narrower than measured on average, and it can be 1 eV narrower in an ionic crystal.", "Coordinates of k are in the reciprocal axes of the conventional cell."], "values": {"band_gap_eV": 1.98, "gap_type": "indirect, but nearly direct", "valence_top_at": "near k = (0.09, 0.07, 0)", "conduction_bottom_at": "Γ", "least_direct_gap_eV": 2.0, "least_direct_gap_at": "Γ", "band_gap_with_spin_orbit_eV": 1.86, "gap_type_with_spin_orbit": "direct", "valence_top_with_spin_orbit_at": "Γ", "least_direct_gap_with_spin_orbit_eV": 1.86}, "structure": {"cell": {"a": 8.056, "c": 19.443}, "sites": [["Li", "9d", 0.5, 0, 0.5], ["Y", "9e", 0.5, 0, 0], ["Zr", "3a", 0, 0, 0], ["Se", "6c", 0, 0, 0.249], ["Se", "18h", 0.1589, 0.8411, 0.0811]], "relaxed_in": "r²SCAN", "starting_structure": "a calculated one from the Alexandria database"}, "ground_state": {"method": "r²SCAN", "program": "dft", "energy_above_hull_meV_per_atom": 4, "band_gap_eV": 1.56, "magnetic_order": "none"}, "notes_on_the_results": {"notes": ["At their nearest, the two edges' k-points lie 0.13 Å⁻¹ apart."]}, "run_times": {"this_property": ["HSE06 single point with band energies, 2 runs (15 atoms): 18 s (16 k-points, bands at 3 k-points) and 42 s (3×3×3 k-mesh, bands at 4 k-points) on 16 vCPUs.", "r²SCAN+SOC single point with band energies (15 atoms, 16 k-points, with a search for the band edges over many further k-points): 15 s on 16 vCPUs (Intel Xeon).", "HSE06+SOC single point with band energies (15 atoms, 16 k-points, bands at 1 k-point): 79 s on 32 vCPUs (Intel Xeon).", "Together these used 62 vCPU-minutes."]}}